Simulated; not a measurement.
{"formula": "La2Rh3PtGe4", "space_group": "P-4m2", "property": "Bader charges", "method": {"name": "r²SCAN, with Bader's analysis of the density", "program": "our DFT code", "known_error": "In our tests on over 100 crystals, our DFT code's and VASP's mean charges of an element differed by 0.01 e in the median, and by about 0.3 e at most, in perchlorates, where our DFT code's match a calculation with all the electrons."}, "notes": ["Sites are numbered by element in the order of the structure's list, and are given only where an element's atoms differ by 0.05 e or more.", "A Bader charge is not an oxidation state: in a salt it's usually smaller, and in an alloy it also counts how the atoms share the space.", "Our own script averages the atoms' charges, and gives any maximum of the density on a bond between two like atoms of a non-metal or metalloid to those atoms.", "Electrons between the atoms, as in an electride, count as an atom's unless the density has a maximum there.", "The values leave out spin–orbit coupling."], "structure": {"cell": {"a": 4.279, "c": 10.245}, "sites": [["La", "2g", 0, 0.5, 0.2596], ["Rh", "1a", 0, 0, 0], ["Rh", "2g", 0, 0.5, 0.6253], ["Pt", "1b", 0.5, 0.5, 0], ["Ge", "1c", 0.5, 0.5, 0.5], ["Ge", "1d", 0, 0, 0.5], ["Ge", "2g", 0, 0.5, 0.8655]], "relaxed_in": "r²SCAN", "starting_structure": "a calculated one from the Alexandria database"}, "values": {"mean_charges_e": {"La": 1.6, "Rh": -0.82, "Pt": -0.95, "Ge": 0.05}, "charges_of_unlike_sites_e": {"Rh1": -0.5, "Rh2": -0.98}, "mean_basin_volumes_Å3": {"La": 20.7, "Rh": 19.8, "Pt": 22.2, "Ge": 16.2}}, "ground_state": {"method": "r²SCAN", "program": "our DFT code", "energy_above_hull_meV_per_atom": 52, "magnetic_order": "none"}, "run_times": {"this_property": ["Our DFT code, r²SCAN single point with Bader charges (10 atoms, 486 k-points): 48 s on 4 vCPUs (AMD EPYC)."]}}